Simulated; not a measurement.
{"formula": "Ba2Pd4Sb3P", "space_group": "P-4m2", "property": "optical response and colour of a metal", "method": {"name": "r²SCAN", "program": "dft", "known_error": "In our tests on 21 metals, its reflectance near 633 nm missed the measured one by 4 percentage points in the median, but by 19 to 28 in copper, TiN and AuAl₂, and in an earlier test by 38 in VN."}, "notes": ["The spectrum is that of independent particles, without local fields or spin–orbit coupling. The free electrons' damping isn't calculated, but taken as 0.1 eV. The transitions between bands are smeared by 0.1 eV, and their lifetimes, which would smooth peaks and dips, are left out.", "A reflectance is a flat surface's at normal incidence, and the colour is that of its mirror reflection in daylight. They and ε are means over polarisations. The film is free-standing and has that mean ε, and the sunlight is AM1.5G. The sphere is far smaller than the wavelength, and a value for a range is a mean over photon energy. The dip is the lowest clear local minimum from 390 to 750 nm, and its place is only rough.", "The lowest plasmon is taken as the first energy at which ε₁ rises through zero with an ε₂ under 2, or under 5 if that zero is sharp. The strongest peak of energy loss can lie far higher. Over 8 eV ε₁ often grazes zero, so the plasmon can be many eV wide, and another zero could have counted. Its energy hasn't been tested against measurement."], "values": {"unscreened_plasma_energy_of_free_electrons_eV": 3.97, "least_unscreened_plasma_energy_over_polarisations_eV": 1.64, "polarisation_of_plasmon_and_onset": "across c", "lowest_plasmon_eV": 12.15, "interband_onset_eV": null, "reflectance_percent": {"450 nm": 23, "550 nm": 45, "633 nm": 57, "650 nm": 58}, "permittivity_at_633_nm": {"ε1": -5.3, "ε2": 7.9}, "dip_in_reflectance": {"wavelength_nm": 470, "reflectance_percent": 22}, "interband_ε2": {"0.5 eV": 56, "0.75 eV": 37, "1 eV": 31, "1.25 eV": 20, "1.5 eV": 12, "2 eV": 7.3, "3 eV": 7.1, "5 eV": 7.4}, "plasmonic_quality_−ε1/ε2_at_633_nm": 0.66, "colour_CIELAB": {"L*": 72, "a*": 7, "b*": 27, "C*": 28}, "sunlight_absorbed_by_an_opaque_piece_percent": 42, "daylight_through_a_10_nm_film_percent": 56, "width_of_hyperbolic_range_eV": 0.0, "absorption_of_a_small_sphere_in_water_um2_per_um3": {"400 to 700 nm": 28, "700 to 1350 nm": 7.1}, "mean_interband_ε2_from_800_to_2500_nm": 30}, "structure": {"cell": {"a": 4.703, "c": 10.589}, "sites": [["Ba", "2g", 0, 0.5, 0.256], ["Pd", "1a", 0, 0, 0], ["Pd", "1b", 0.5, 0.5, 0], ["Pd", "2g", 0, 0.5, 0.6103], ["Sb", "1c", 0.5, 0.5, 0.5], ["Sb", "2g", 0, 0.5, 0.8721], ["P", "1d", 0, 0, 0.5]], "relaxed_in": "r²SCAN", "starting_structure": "a calculated one from the Alexandria database"}, "ground_state": {"method": "r²SCAN", "program": "dft", "energy_above_hull_meV_per_atom": 50, "magnetic_order": "none"}, "notes_on_the_results": {"notes": ["The free electrons' plasma energy is 3.97 eV (4.7 across c and 1.6 along c). The plasmon is given for light polarised across c, where the crystal conducts best. That polarisation's ε₁ first rises through zero at 2.42 eV, but with an ε₂ of 4.7 that is too damped to count as a plasmon. With such a loss a zero counts only if its width is under a fifth of its energy, and this one's width is 0.81 eV. The lowest zero that is sharp, or has little loss, is the plasmon at 12.15 eV. By axis, the lowest plasmons are: none under 8 eV (a zero at 2.42 eV is too damped) across c and 2.51 eV along c.", "Up to 8 eV, the mean ε₂ of the transitions between bands has a local peak of 8.2 at 3.4 eV. For light polarised across c, the ε₂ of the transitions between bands is already over 1 at 0.3 eV, the lowest energy that is looked at, so no onset is given. A clear window, in which it stays under 1 just above the plasmon, is looked for only where the plasmon lies under 5 eV.", "Between 0.5 and 5 eV, a small sphere of it in water absorbs with its most prominent peak at 2.32 eV, where its cross-section for each volume is 45 μm² per μm³ and ε is −2.5 + 4.9i for the polarisation that absorbs most. The sphere's plasmon needs ε₁ near −3.5 and a small ε₂.", "From 5.86 eV to 6.71 eV, ε₁ is negative for one polarisation and positive for another, and that is the widest of several such stretches. But to count as hyperbolic it has to be larger in size than ε₂ in both, and no such range is 0.05 eV wide. Within that stretch it comes nearest at 6.57 eV, where ε is −0.37 + 5.0i across c and 0.40 + 5.5i along c."]}, "run_times": {"this_property": ["r²SCAN single point with independent-particle optics (10 atoms, 256 k-points, 128-point k-mesh for the optics, 169 bands, k·p interpolation between the k-points): 2.0 min on 4 vCPUs (AMD EPYC)."]}}